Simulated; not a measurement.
{"formula": "BaMg2Al", "space_group": "Cmcm", "property": "relaxed structure and formation energy", "method": {"name": "r²SCAN", "program": "dft", "known_error": "On alloys and other crystals with few anions or none in our tests, it missed measured formation enthalpies by 0.05 eV per atom and volumes by 1.5% on average. Its competing phases and elements may have used any of our builds. Put on one zero, their energies agreed within 0.13 meV per atom in nine of ten, but about one magnetic run in fifty ended in another state."}, "notes": ["A learned potential took the relaxation's first steps, and DFT finished it. No distortion of lower symmetry was looked for, except any that an order of spins or orbitals brings, so the crystal may be unstable against one.", "The hull is built from a list of measured and predicted phases of these elements, in the same method. Most of those were relaxed by a learned potential and then loosely by DFT, which in a few left the potential's cell as it was.", "The states at the Fermi level are averaged over about 0.1 eV.", "The formation energy is relative to bcc Ba, hcp Mg and fcc Al.", "Our list of phases has no other structure of this formula, so none was compared."], "values": {"formation_energy_eV_per_atom": -0.124, "energy_above_hull_meV_per_atom": 44, "cohesive_energy_eV_per_atom": 2.39, "band_gap_eV": 0.0, "states_at_fermi_level_per_eV_per_atom": 0.6, "unenhanced_sommerfeld_coefficient_mJ_per_K2_per_mol_of_atoms": 1.42, "density_g_per_cm3": 2.88, "volume_Å3_per_atom": 30.64, "magnetic_order": "none", "dimensions_of_bonding": 3, "is_polar": false, "nearest_neighbours_Å": {"Mg–Al": 2.89, "Ba–Al": 3.55}, "neighbours": {"Ba": "3 Al (1 at 3.55 and 2 at 3.67 Å), 10 Mg (4 at 3.74, 2 at 3.83 and 4 at 4.00 Å) and 2 Ba at 4.31 Å", "Mg": "3 Al (1 at 2.89 and 2 at 2.92 Å), 3 Mg (1 at 3.06 and 2 at 3.34 Å) and 5 Ba (2 at 3.74, 1 at 3.83 and 2 at 4.00 Å)", "Al": "6 Mg (2 at 2.89 and 4 at 2.92 Å) and 3 Ba (1 at 3.55 and 2 at 3.67 Å)"}, "lowest_mixture_of_other_formulas": [{"formula": "Ba2Mg17", "space_group": "R-3m", "share_of_atoms": 0.433, "formation_energy_eV_per_atom": -0.068, "structure_is_from": "the Materials Project"}, {"formula": "Ba7Al10", "space_group": "R-3m", "share_of_atoms": 0.425, "formation_energy_eV_per_atom": -0.299, "structure_is_from": "the Materials Project"}, {"formula": "Ba6Mg23", "space_group": "Fm-3m", "share_of_atoms": 0.142, "formation_energy_eV_per_atom": -0.084, "structure_is_from": "the Materials Project"}], "energy_above_that_mixture_meV_per_atom": 44}, "structure": {"cell": {"a": 4.752, "b": 12.696, "c": 8.125}, "sites": [["Ba", "4c", 0, 0.0567, 0.25], ["Mg", "8f", 0, 0.3334, 0.0614], ["Al", "4c", 0, 0.7773, 0.25]], "relaxed_in": "r²SCAN", "before_relaxation": {"source": "a calculated one from the Alexandria database", "space_group": "Cmcm", "cell": {"a": 4.791, "b": 12.568, "c": 8.07}, "sites": [["Ba", "4c", 0, 0.0608, 0.25], ["Mg", "8f", 0, 0.3409, 0.0604], ["Al", "4c", 0, 0.7804, 0.25]]}}, "notes_on_the_results": {"notes": ["No moments survive from a start with parallel spins. The first, coarse run had moments, which died in the relaxation."]}, "run_times": {"relaxation_and_ground_state": ["The learned potential PET-MAD, first guess at the structure, which DFT may not use (8 atoms): 14 s on 4 vCPUs (AMD EPYC).", "r²SCAN single point, 4 runs (8 atoms): from 8 s (120 k-points, light settings) to 21 s (384 k-points) on 4 vCPUs (AMD EPYC), summing to 55 s.", "r²SCAN relaxation, 2 runs (8 atoms, 162 k-points, spin-polarised, 6 steps): 16 to 17 s each on 16 vCPUs (AMD EPYC).", "r²SCAN single point with band energies (8 atoms, 192 k-points, bands at 168 k-points): 10 s on 16 vCPUs (AMD EPYC).", "Together these used 16 vCPU-minutes."]}}